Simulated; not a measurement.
{"material": "ZrO2 with Ga on 6.25% of the cation sites and compensating vacancies on 1.56% of the O sites, as a (001) film at -3% biaxial strain", "wanted": "its permittivity, stiffness and piezoelectric constants", "series": ["Fluorite oxides with 2 Ga on cation sites and 1 anion vacancy, in a cell of 32 formula units, as a (001) film at -3% strain: the host changes", "ZrO2 with 2 X on cation sites and 1 anion vacancy, in a cell of 32 formula units, as a (001) film at -3% strain: the element X changes", "ZrO2 with 2 Ga on cation sites and 1 anion vacancy, in a cell of 32 formula units, as a (001) film: the strain changes"], "method": "Plane-wave PAW DFT in our DFT code, at 0 K, in a neutral periodic cell of 32 formula units, Zr30Ga2O63, with a smooth cutoff centred at 570 eV (510 in HSE06). Structures were searched with the learned potential PET-MAD, and relaxed on the forces of r²SCAN+rVV10. The cations are in one fixed quasi-random arrangement. Vacancies and guest anions are on the lowest sites that a search of each stress-free phase found. The search for the tetragonal phase leans against forms in which Hf and Zr lose their eighth bond, so such a form can lie lower. The film is a bulk cell with no surfaces, whose plane is held at this strain from the same composition's stress-free polar phase (positive is tensile). It can stretch and shear out of that plane. The other phases are clamped to that plane, each in the lowest of the orientations that fit it best. One that wasn't found may last in an orientation that fits less well. Values in r²SCAN, PBEsol and LDA are each relaxed again in that functional, on its own lattice. Gaps are between the last filled and the first empty level on four k-points that include Γ, after a search for lower electronic states, and HSE06's are on the r²SCAN+rVV10 structures. Optical permittivities and Born charges are by perturbation theory, on k-points that our DFT code refines. The ions' harmonic response, the stiffness and the Berry phases are by finite differences on the k-point (¼, ¼, ¼).", "definitions": "Permittivities are relative and at fixed strain, stiffnesses are at fixed field, and piezoelectric constants are the proper ones. All are those of one domain, with no part from moving walls, hopping defects or a change of phase. Axes 1, 2 and 3 are x, y and z, which lie along or near each cell's a, b and c. In the polar phase a is the long axis, and c points along the polarisation as counted from the fluorite structure. The tetragonal phase has a cell like the fluorite's, and its fourfold axis is that of its largest shift, which is usually a. d33f is along the normal of the film, with the plane across it clamped. A mean is a third of the trace. Stiffnesses are the slopes of the stress in the strained state, and C13 is that of σ3. The effective polar frequency is that at which one vibration with all the Born charges' strength would give the ions' part of the permittivity. The shifts are means along axis 3, for a field or a strain along it, and linearity is tested only there. Coordinations are Hoppe's effective ones.", "known_errors": ["Mean errors of r²SCAN+rVV10 against measurements at room temperature, with marks that were set beforehand: monoclinic and polar fluorites' static permittivity, 17% on 4 values (mark 25%); bulk yttria-stabilised zirconia's static permittivity, 21% on 4 values (mark 20%) and 44% on 1 change with doping, which misses; doped tetragonal and cubic films' static permittivity, 41% on 6 values (mark 25%), which misses; yttria-stabilised zirconia's optical permittivity, 9% on 1 value (mark 10%).", "For HfO2 and its alloys alone, the sizes were off by these amounts: static permittivity −31 to +145% (8 values).", "For ZrO2 and its alloys alone, the sizes were off by these amounts: static permittivity −11 to +27% (6 values); optical permittivity +9% (1 value).", "Laboratories differ by up to about half on these permittivities. Stiffnesses, piezoelectric constants, strained films and uncompensated vacancies weren't checked against measurements.", "Against denser k-meshes, in one or two doped cells, the semilocal permittivities, stiffnesses and e33 moved by 0.2% at most, and the shears' e by under 2%, but the one k-point splits tetragonal HfO2's two equal principal values by up to 6%.", "In 16 polar cells VASP, along our DFT code's patterns of shifts, differed on average by 2.9% in the ions' part of ε33, 3.7% in e33 and 0.6% in C33.", "In 3 doped hafnias, the standard deviation between two or three quasi-random arrangements was 0 to 2% in the monoclinic phase's mean static permittivity, 1 to 5% in the polar one's, 18 to 39% in the tetragonal one's and 7 to 43% in e33.", "In 5 doped zirconias, the standard deviation between two or three quasi-random arrangements was 0 to 1% in the monoclinic phase's mean static permittivity, 1 to 10% in the polar one's, 2 to 7% in the tetragonal one's and 3 to 32% in e33."], "doubts": ["Some of these results are doubtful; see the notes after them."], "phases": {"polar orthorhombic (Pca2₁)": {"mean_static_permittivity": {"r²SCAN+rVV10": 25.8, "r²SCAN": 26.5, "PBEsol": 27.3, "LDA": 26.6}, "static_permittivity_normal_to_the_film": {"r²SCAN+rVV10": 33.6, "r²SCAN": 34.7, "PBEsol": 35.2, "LDA": 35.1}, "static_permittivity_11_22_33": {"r²SCAN+rVV10": [19.9, 23.9, 33.6], "r²SCAN": [20.3, 24.5, 34.7], "PBEsol": [21.0, 25.6, 35.2], "LDA": [19.8, 24.8, 35.1]}, "mean_optical_permittivity": {"r²SCAN+rVV10": 5.01, "r²SCAN": 4.99, "PBEsol": 5.47, "LDA": 5.45}, "e33_C_per_m2": {"r²SCAN+rVV10": -0.07, "r²SCAN": 0.16, "PBEsol": 0.05, "LDA": -0.31}, "e31_C_per_m2": {"r²SCAN+rVV10": 0.23, "r²SCAN": 0.14, "PBEsol": 0.49, "LDA": 0.73}, "e32_C_per_m2": {"r²SCAN+rVV10": -2.2, "r²SCAN": -2.15, "PBEsol": -2.09, "LDA": -2.13}, "e15_C_per_m2": {"r²SCAN+rVV10": 0.15, "r²SCAN": 0.12, "PBEsol": 0.17, "LDA": 0.21}, "e24_C_per_m2": {"r²SCAN+rVV10": 1.09, "r²SCAN": 1.1, "PBEsol": 1.16, "LDA": 1.24}, "d33f_pm_per_V": {"r²SCAN+rVV10": -0.21, "r²SCAN": 0.33, "PBEsol": 0.08, "LDA": -0.74}, "C11_C22_C33_GPa": {"r²SCAN+rVV10": [423, 399, 432], "r²SCAN": [409, 398, 428], "PBEsol": [406, 387, 418], "LDA": [436, 411, 447]}, "C23_C13_C12_GPa": {"r²SCAN+rVV10": [164, 133, 211], "r²SCAN": [162, 124, 203], "PBEsol": [161, 131, 208], "LDA": [171, 150, 225]}, "C44_C55_C66_GPa": {"r²SCAN+rVV10": [76, 79, 128], "r²SCAN": [74, 75, 124], "PBEsol": [70, 73, 122], "LDA": [72, 77, 127]}, "gap_eV": {"r²SCAN+rVV10": 4.14, "r²SCAN": 4.15, "PBEsol": 3.66, "LDA": 3.65, "HSE06": 5.27}, "lattice_constants_A": {"r²SCAN+rVV10": [5.103, 4.899, 5.178], "r²SCAN": [5.122, 4.91, 5.188], "PBEsol": [5.09, 4.89, 5.17], "LDA": [5.041, 4.857, 5.135]}, "what_explains_them_in_r²SCAN+rVV10": {"angles_deg": [90.4, 90.4, 90.0], "volume_per_cation_site_A3": 32.36, "density_g_per_cm3": 6.228, "by_element": {"Ga": {"coordination": 5.3, "bond_A": 1.962, "bader_charge_e": 2.03, "mean_born_charge_e": 3.55, "shift_against_O_pm_per_MV_per_cm": 0.91, "shift_against_O_pm_per_percent_of_strain": -1.06}, "Zr": {"coordination": 6.7, "bond_A": 2.12, "bader_charge_e": 2.68, "mean_born_charge_e": 5.35, "shift_against_O_pm_per_MV_per_cm": 1.19, "shift_against_O_pm_per_percent_of_strain": -0.34}, "O": {"coordination": 3.4, "bond_A": 2.108, "bader_charge_e": -1.34, "mean_born_charge_e": -2.66}}, "mean_stress_in_the_plane_GPa": -14.2, "anions'_mean_polar_shift_A": 0.26, "vacancies'_and_guest_anions'_sites": [{"what": "anion vacancy", "bonded_sites": ["Ga", "Zr", "Zr"], "nearest_dopant_A": 2.1}], "effective_polar_frequency_per_cm": 302, "ions'_part_of_the_permittivity_33": {"linear": 28.6, "between fields of ±1 MV/cm": 28.8}, "with_the_ions_clamped": {"e33_C_per_m2": 0.65, "C33_GPa": 461}, "ions'_part_of_e33_C_per_m2": {"linear": -0.72, "between strains of ±0.5%": -0.72}}}, "tetragonal (P4₂/nmc)": {"orientation": "It has its fourfold axis along the film's normal.", "mean_static_permittivity": {"r²SCAN+rVV10": 36.0, "r²SCAN": 39.6, "PBEsol": 38.3, "LDA": 32.6}, "static_permittivity_normal_to_the_film": {"r²SCAN+rVV10": 18.3, "r²SCAN": 18.3, "PBEsol": 19.6, "LDA": 19.9}, "static_permittivity's_principal_values": {"r²SCAN+rVV10": [18.3, 39.8, 49.9], "r²SCAN": [18.2, 43.3, 57.3], "PBEsol": [19.6, 42.5, 52.7], "LDA": [19.9, 35.8, 42.0]}, "mean_optical_permittivity": {"r²SCAN+rVV10": 5.01, "r²SCAN": 4.98, "PBEsol": 5.48, "LDA": 5.49}, "gap_eV": {"r²SCAN+rVV10": 4.28, "r²SCAN": 4.29, "PBEsol": 3.84, "LDA": 3.89, "HSE06": 5.4}, "lattice_constants_A": {"r²SCAN+rVV10": [5.103, 4.899, 5.243], "r²SCAN": [5.122, 4.91, 5.268], "PBEsol": [5.09, 4.89, 5.222], "LDA": [5.041, 4.857, 5.155]}, "share_of_Hf_and_Zr_with_eight_bonds_of_those_that_vacancies_allow": {"r²SCAN+rVV10": 0.99, "r²SCAN": 0.91, "PBEsol": 0.99, "LDA": 1.0}, "what_explains_them_in_r²SCAN+rVV10": {"angles_deg": [89.3, 89.7, 90.0], "volume_per_cation_site_A3": 32.76, "density_g_per_cm3": 6.151, "by_element": {"Ga": {"coordination": 4.0, "bond_A": 1.875, "bader_charge_e": 2.0, "mean_born_charge_e": 3.33, "shift_against_O_pm_per_MV_per_cm": 0.37}, "Zr": {"coordination": 6.5, "bond_A": 2.131, "bader_charge_e": 2.69, "mean_born_charge_e": 5.39, "shift_against_O_pm_per_MV_per_cm": 0.51}, "O": {"coordination": 3.2, "bond_A": 2.113, "bader_charge_e": -1.34, "mean_born_charge_e": -2.67}}, "mean_stress_in_the_plane_GPa": -7.7, "anions'_mean_tetragonal_shift_along_a_b_c_A": [0.0, 0.04, 0.28], "vacancies'_and_guest_anions'_sites": [{"what": "anion vacancy", "bonded_sites": ["Ga", "Zr", "Zr", "Zr"], "nearest_dopant_A": 2.4}], "effective_polar_frequency_per_cm": 246, "ions'_part_of_the_permittivity_33": {"linear": 13.5, "between fields of ±1 MV/cm": 13.5}}}, "monoclinic (P2₁/c)": {"orientation": "It has its long axis (when stress-free) along the film's normal and its twofold axis in the film's plane.", "mean_static_permittivity": {"r²SCAN+rVV10": 18.7, "r²SCAN": 19.1, "PBEsol": 19.5, "LDA": 18.5}, "static_permittivity_normal_to_the_film": {"r²SCAN+rVV10": 16.2, "r²SCAN": 16.4, "PBEsol": 16.7, "LDA": 16.0}, "static_permittivity's_principal_values": {"r²SCAN+rVV10": [15.8, 19.4, 20.9], "r²SCAN": [15.9, 20.1, 21.3], "PBEsol": [16.4, 20.3, 21.9], "LDA": [15.7, 19.1, 20.8]}, "mean_optical_permittivity": {"r²SCAN+rVV10": 4.86, "r²SCAN": 4.82, "PBEsol": 5.28, "LDA": 5.28}, "gap_eV": {"r²SCAN+rVV10": 4.03, "r²SCAN": 4.08, "PBEsol": 3.48, "LDA": 3.47, "HSE06": 5.14}, "lattice_constants_A": {"r²SCAN+rVV10": [5.103, 4.899, 5.417], "r²SCAN": [5.122, 4.91, 5.447], "PBEsol": [5.09, 4.89, 5.418], "LDA": [5.041, 4.857, 5.369]}, "what_explains_them_in_r²SCAN+rVV10": {"angles_deg": [97.3, 90.2, 90.0], "volume_per_cation_site_A3": 33.58, "density_g_per_cm3": 6.002, "by_element": {"Ga": {"coordination": 5.2, "bond_A": 1.972, "bader_charge_e": 2.0, "mean_born_charge_e": 3.51, "shift_against_O_pm_per_MV_per_cm": 0.74}, "Zr": {"coordination": 6.5, "bond_A": 2.11, "bader_charge_e": 2.67, "mean_born_charge_e": 5.28, "shift_against_O_pm_per_MV_per_cm": 0.44}, "O": {"coordination": 3.3, "bond_A": 2.102, "bader_charge_e": -1.34, "mean_born_charge_e": -2.63}}, "mean_stress_in_the_plane_GPa": -12.4, "vacancies'_and_guest_anions'_sites": [{"what": "anion vacancy", "bonded_sites": ["Ga", "Zr", "Zr"], "nearest_dopant_A": 2.0}], "effective_polar_frequency_per_cm": 365, "ions'_part_of_the_permittivity_33": {"linear": 11.5, "between fields of ±1 MV/cm": 11.5}}}}, "changes": {"from": "ZrO2 with Ga on 6.25% of the cation sites and compensating vacancies on 1.56% of the O sites, as a (001) film at 0% biaxial strain", "the polar phase's static permittivity normal to the film": {"r²SCAN+rVV10": -1.9, "r²SCAN": -1.4, "PBEsol": -0.7, "LDA": -0.8, "methods_agree_on_the_sign": "yes"}, "the polar phase's e33, in C/m²": {"r²SCAN+rVV10": 1.21, "r²SCAN": 1.27, "PBEsol": 1.25, "LDA": 1.01, "methods_agree_on_the_sign": "yes"}, "the polar phase's d33 with its plane clamped, in pm/V": {"r²SCAN+rVV10": 3.18, "r²SCAN": 3.3, "PBEsol": 3.4, "LDA": 2.76, "methods_agree_on_the_sign": "yes"}, "the monoclinic phase's static permittivity normal to the film, with its long axis (when stress-free) along the film's normal and its twofold axis in the film's plane": {"r²SCAN+rVV10": -0.5, "r²SCAN": -0.6, "PBEsol": -0.7, "LDA": -0.5, "methods_agree_on_the_sign": "yes"}}, "r²SCAN+rVV10_structure_of_the_polar_phase": {"cell_A": [[10.206, 0.0, 0.0], [0.0, 9.798, 0.0], [-0.076, -0.073, 10.356]], "fractional_positions": {"Ga": "0.9999 0.9915 0.9942; 0.7781 0.5064 0.7327", "Zr": "0.9840 0.9919 0.4977; 0.0151 0.7614 0.7502; 0.0128 0.7648 0.2409; 0.9789 0.4903 0.9951; 0.9868 0.4935 0.4978; 0.0023 0.2550 0.7512; 0.0169 0.2561 0.2505; 0.7671 0.9888 0.7551; 0.7540 0.9921 0.2538; 0.7406 0.7546 0.9918; 0.7336 0.7604 0.4993; 0.7673 0.4881 0.2524; 0.7333 0.2659 0.9836; 0.7363 0.2671 0.5121; 0.4905 0.9870 0.0041; 0.4843 0.9920 0.5037; 0.5175 0.7516 0.7506; 0.5161 0.7531 0.2490; 0.4791 0.4874 0.0044; 0.4850 0.4901 0.5060; 0.5103 0.2613 0.7525; 0.5212 0.2597 0.2572; 0.2671 0.9885 0.7547; 0.2672 0.9901 0.2508; 0.2352 0.7591 0.0010; 0.2334 0.7606 0.4994; 0.2595 0.4900 0.7514; 0.2650 0.4881 0.2524; 0.2278 0.2532 0.0005; 0.2339 0.2601 0.5039", "O": "0.8711 0.8531 0.8679; 0.8813 0.8577 0.6202; 0.8642 0.8532 0.3678; 0.8852 0.8987 0.1110; 0.9348 0.5921 0.8156; 0.8147 0.5906 0.5631; 0.9376 0.5890 0.3143; 0.8176 0.5924 0.0790; 0.8526 0.3716 0.8621; 0.8846 0.3637 0.6234; 0.8698 0.3522 0.3743; 0.8784 0.3394 0.1166; 0.9099 0.1102 0.8736; 0.8279 0.1033 0.5961; 0.9268 0.0905 0.3200; 0.6203 0.8912 0.8752; 0.6322 0.9005 0.6258; 0.6165 0.8961 0.3741; 0.6393 0.8802 0.1254; 0.6859 0.6497 0.8149; 0.5623 0.6672 0.5648; 0.6843 0.6582 0.3199; 0.5653 0.6576 0.0645; 0.6028 0.3812 0.8883; 0.6358 0.4055 0.6401; 0.6210 0.3981 0.3819; 0.6301 0.3917 0.1283; 0.6726 0.1538 0.8220; 0.5671 0.1667 0.5727; 0.6845 0.1595 0.3392; 0.6193 0.1303 0.0937; 0.3718 0.8512 0.8776; 0.3812 0.8530 0.6271; 0.3687 0.8528 0.3755; 0.3875 0.8537 0.1248; 0.4327 0.5837 0.8186; 0.3126 0.5875 0.5673; 0.4348 0.5839 0.3194; 0.3098 0.5860 0.0726; 0.3558 0.3528 0.8759; 0.3797 0.3557 0.6272; 0.3714 0.3500 0.3784; 0.3817 0.3464 0.1274; 0.4297 0.0921 0.8321; 0.3190 0.0912 0.5766; 0.4370 0.0881 0.3215; 0.3298 0.0928 0.0740; 0.1165 0.9025 0.8800; 0.1314 0.9008 0.6249; 0.1158 0.8973 0.3738; 0.1409 0.8903 0.1270; 0.1853 0.6658 0.8181; 0.0647 0.6653 0.5679; 0.1820 0.6633 0.3144; 0.0579 0.6660 0.0607; 0.1083 0.3913 0.8736; 0.1287 0.3958 0.6258; 0.1210 0.3964 0.3749; 0.1278 0.3937 0.1229; 0.1723 0.1569 0.8187; 0.0654 0.1614 0.5711; 0.1834 0.1587 0.3255; 0.0677 0.1450 0.0794"}}, "notes_on_the_results": {"doubts": ["The methods disagree widely on the polar phase's e33, in C/m²: from -0.31 to 0.16."]}, "run_times": ["one phase's search with PET-MAD, and its r²SCAN+rVV10 relaxations in our DFT code, 3 runs (95 atoms): 657 to 851 s each on 4 vCPUs (AMD EPYC).", "one phase's search with PET-MAD, and its r²SCAN+rVV10 relaxations in our DFT code, 3 runs (95 atoms): 830 to 1,547 s each on 8 vCPUs (AMD EPYC).", "one phase's r²SCAN+rVV10 relaxations in our DFT code as a clamped film, with starts and steps from PET-MAD, 3 runs (95 atoms): 165 to 1,217 s each on 8 vCPUs (Intel Xeon).", "r²SCAN+rVV10 relaxations and responses to fields and strains, for 3 phases, in our DFT code (95 atoms): 3,146 s on 16 vCPUs (Intel Xeon).", "the phases relaxed again in r²SCAN, in our DFT code, with steps from PET-MAD (95 atoms): 329 s on 8 vCPUs (Intel Xeon).", "r²SCAN relaxations and responses to fields and strains, for 3 phases, in our DFT code (95 atoms): 1,061 s on 16 vCPUs (AMD EPYC).", "the phases relaxed again in PBEsol, in our DFT code, with steps from PET-MAD (95 atoms): 256 s on 8 vCPUs (Intel Xeon).", "PBEsol relaxations and responses to fields and strains, for 3 phases, in our DFT code (95 atoms): 3,798 s on 16 vCPUs (Intel Xeon).", "the phases relaxed again in LDA, in our DFT code, with steps from PET-MAD (95 atoms): 169 s on 8 vCPUs (AMD EPYC).", "LDA relaxations and responses to fields and strains, for 3 phases, in our DFT code (95 atoms): 988 s on 16 vCPUs (Intel Xeon).", "HSE06 single points in our DFT code, with a search for lower electronic states (95 atoms): 821 s on 16 vCPUs (Intel Xeon)."]}